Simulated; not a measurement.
{"formula": "FePt", "space_group": "P4/mmm", "property": "sound speeds, the Debye temperature, and rough estimates of the thermal conductivity", "method": {"name": "Christoffel's equation for sound, starting from the crystal as relaxed in revPBE+D3", "program": "dft", "run_in": "revPBE+D3", "by_quantity": ["Debye temperature, longitudinal speed of sound, transverse speed of sound: revPBE+D3, from the elastic constants"], "in_general": "The elastic constants, from strained cells in the ground state's own method, give the speeds and the Debye temperature. Cahill's model gives the conductivity of a glass, and Slack's formula a rough one for the crystal, with no scattering calculated and the anharmonicity guessed from Poisson's ratio. In our test on 51 measured crystals, with r²SCAN's elastic constants, Slack's was typically off by a factor of 2.6, either way. The ground state's own program gives the stresses. Our own scripts fit the elastic constants to them, and apply the published formulas."}, "values": {"longitudinal_sound_speed_of_a_polycrystal_in_km/s": 4.94, "shear_sound_speed_of_a_polycrystal_in_km/s": 2.74, "Debye_mean_of_the_sound_speeds_in_km/s": 3.03, "highest_sound_speed_in_any_direction_in_km/s": 5.25, "lowest_sound_speed_in_any_direction_in_km/s": 2.18, "acoustic_impedance_of_a_polycrystal_in_MRayl": 77.0, "Debye_temperature_from_the_elastic_constants_in_K": 380, "least_lattice_thermal_conductivity_at_300_K_by_Cahill's_model_in_W/(m_K)": 0.92, "lattice_thermal_conductivity_at_300_K_by_Slack's_formula_in_W/(m_K)": null}, "structure": {"cell": {"a": 2.717, "c": 3.624}, "sites": [["Fe", "1a", 0, 0, 0], ["Pt", "1d", 0.5, 0.5, 0.5]], "relaxed_in": "revPBE+D3", "starting_structure": "a measured one from the Crystallography Open Database"}, "notes_on_the_results": {"notes": ["Sound, from the elastic constants by the DFT code's revPBE+D3: in a polycrystal 4.94 km/s lengthwise and 2.74 in shear, from a bulk modulus of 225 GPa, a shear modulus of 117 GPa and a density of 15.57 g/cm³. Its acoustic impedance is 77.0 MRayl.", "The three waves' speeds in km/s are 5.17, 3.08 and 2.18 along a; 4.64, 3.08 and 3.08 along c. Over all directions they range from 2.18 to 5.25.", "Debye temperature: 380 K, from a mean speed of 3.03 km/s, which is over the single crystal's directions and weights the slowest waves most.", "Cahill's model gives 0.92 W/(m K) at 300 K for the conductivity that its lattice would have as a glass, which is roughly the least that it could have.", "In revPBE+D3 it is a metal, whose electrons carry and scatter heat, so Slack's estimate is left out."]}, "run_times": {"this_calculation": ["revPBE+D3 relaxation in a fixed cell for the elastic constants, 5 runs (4 atoms, 7,290 k-points, spin-polarised, 1 step): 10 to 47 s each on 16 vCPUs, summing to 1.9 min."]}}